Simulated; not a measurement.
{"material": "Ti₂AlN on AlGaN₂(000-1)", "family": "contacts to nitride semiconductors", "design": {"semiconductor": "AlGaN2", "face": "(000-1)", "contact": "Ti2AlN"}, "name": "Ti₂AlN on AlGaN₂(000-1)", "semiconductor": "AlGaN2", "semiconductor_face": "(000-1)", "contact": "Ti2AlN", "contact_structure": "MAX phase", "contact_space_group": "P6_3/mmc", "spin": "none, so any magnetic order is left out", "terminating_element": null, "segregated_element": null, "method": "Periodic cells of alternating semiconductor and contact, each with two interfaces and its own orientation of the contact, which takes the strain. The learned potential PET-MAD chose each cell's endings and arrangement. Our DFT code then relaxed all but the semiconductor's middle in r²SCAN (PAW, 480 eV). A barrier joins r²SCAN's Fermi level to the bulk's HSE06 band edges through the electrostatic potential in that middle, with spin–orbit coupling in the valence edge. It is the named face's, and the interface energy is the mean of that face's and the opposite one's. The interface energy is against the bulk semiconductor and the strained contact, whose strain energy is the learned potential's, at the chemical potentials given, which are in the middle of any range that is left free, and against the pure element for any added atoms. That with no reservoir has each cell at the potentials that favour it least, of those that the two crystals allow with the difference between the two mixed elements held as given. A relaxation has settled once its forces are under 0.12 eV/Å and the next step promises under 0.03 eV, or once they are under 0.35 eV/Å and two steps have gained under 0.03 eV.", "check_against_measurements": {"summary": "This method failed its comparison with measurements on such contacts. Against published electron barriers of 13 contacts on GaN and AlN, it was 1.16 eV off (root mean square), though studies of n-type and p-type layers differ by more than that among themselves. Within one study, the difference between two contacts was 1.00 eV off, which is worse than the 0.42 eV of predicting none. AlGaN₂, BN, most compounds and interface energies are unchecked. That comparison came before the search was made to favour stoichiometric faces, and a rerun of most of its cases was still worse than predicting none. The calculated gaps of GaN and AlN are 3.15 and 5.61 eV, against a measured 3.43 (Liu et al., MRS Proceedings) and 6.02 (Physical Review B 82, 075208, 2010). So these values are this method's, and aren't known to be a real contact's.", "properties": {}}, "notes": ["across this face the ordered alloy is a stack of pure planes, and each face is tried with only three of its four endings, so which parent compound's layer the contact meets, and a surplus of up to a plane, needn't be a preference", "on this polar face the barrier is rough, as the potential's slope in the semiconductor's middle is followed in a straight line to the face", "every interface is clean and at 0 K; the search lets the outer 3 to 4 Å of each crystal mix, which for a reactive metal can take up most or all of the contact, as that may be only 11 Å thick", "the search is short and can miss the lowest arrangement, and the barriers have no image lowering or band bending", "the k-mesh is shifted to leave out the zone's centre, so states at a band's very edge aren't sampled; a negative barrier means that the Fermi level lies in the band, and its size is rough", "VASP supplied the band edges' small steps from the k-mesh to the true extrema, and the spin–orbit shift", "the two mixed elements' chemical potentials differ as the energies of formation of AlN and GaN do, or as nearly as the contact allows", "AlGaN₂ is an ordered crystal, which stands for the alloy with equal parts", "the search could add or remove outer atoms, so the element that meets the contact needn't be the one that usually ends this face"], "caution": "Some of these results are doubtful; see the notes after them.", "electron_barrier_eV": 0.08, "hole_barrier_eV": 4.1, "hse06_band_gap_eV": 4.18, "interface_energy_J_per_m2": -2.07, "interface_energy_with_no_reservoir_J_per_m2": -0.66, "values_are": "means over the cells", "cells_without_a_result": 0, "barrier_standard_error_eV": 0.27, "barrier_standard_error_is": "from the 0.27 eV by which such a contact's cells usually scatter", "chemical_potentials_against_the_elements_eV": {"Al": -2.6, "Ga": -0.65, "N": -0.65, "Ti": -0.97}, "cells": [{"contact_face": "(0001)", "contact_strains_percent": [5.7, 5.7], "area_angstrom2": 25.7, "formula": "Al17Ga12N36Ti20", "electron_barrier_eV": 0.08, "hole_barrier_eV": 4.1, "interface_energy_J_per_m2": -2.07, "rough_electron_barrier_at_the_opposite_face_eV": -0.12, "k_mesh": [6, 6, 1], "largest_force_eV_per_angstrom": 0.081, "relaxation_settled": true, "thickest_mixed_layer_angstrom": 0.6, "contact_atoms": 35, "contact_atoms_over_3.6_angstrom_from_the_semiconductors": 18, "structure_from_the_learned_potential": {"lattice_angstrom": [[4.718, 2.724, 0.0], [-4.718, 2.724, 0.0], [-0.014, -1.82, 38.75]], "species": ["Ti", "Ti", "Ti", "N", "N", "N", "Ti", "Ti", "Ti", "N", "N", "N", "Ti", "Ga", "N", "N", "N", "Ga", "Ga", "Al", "Al", "Al", "N", "N", "N", "Ga", "Ga", "Ga", "N", "N", "N", "Al", "Al", "Al", "N", "N", "N", "Ga", "Ga", "Ga", "N", "N", "N", "Al", "Al", "Al", "N", "N", "N", "Ga", "Ga", "Ga", "N", "N", "N", "Al", "Al", "Ti", "N", "N", "N", "Ti", "Ti", "Ti", "N", "N", "N", "Ti", "Ti", "Ti", "Al", "Al", "Al", "Ti", "Ti", "Ti", "N", "N", "N", "Ti", "Ti", "Ti", "Al", "Al", "Al"], "cartesian_positions_angstrom": [[0.008, 3.622, -13.401], [-1.558, 0.91, -13.401], [1.574, 0.91, -13.402], [0.006, 1.816, -12.326], [1.579, 4.539, -12.362], [3.152, 1.815, -12.362], [-1.673, 2.782, -11.171], [1.682, 2.783, -11.17], [4.723, 2.599, -11.169], [-1.552, 0.914, -9.936], [0.005, 3.612, -9.934], [1.563, 0.913, -9.935], [0.006, 1.813, -9.346], [-2.99, 3.541, -7.917], [-1.483, 2.672, -7.3], [1.488, 2.674, -7.302], [0.002, 0.098, -7.3], [0.001, 3.808, -7.92], [2.996, 3.542, -7.92], [-1.551, 2.712, -5.357], [0.002, 0.022, -5.357], [1.555, 2.712, -5.358], [-3.132, 3.624, -4.846], [-1.584, 0.899, -4.847], [0.002, 3.645, -4.846], [-3.145, 3.632, -2.846], [-1.573, 0.908, -2.846], [0.0, 3.632, -2.846], [-1.573, 2.724, -2.178], [0.0, 0.0, -2.178], [1.573, 2.724, -2.178], [-1.573, 2.724, -0.286], [0.0, 0.0, -0.286], [1.573, 2.724, -0.286], [-3.145, 3.632, 0.286], [-1.573, 0.908, 0.286], [0.0, 3.632, 0.286], [-3.145, 3.632, 2.252], [-1.573, 0.908, 2.252], [0.0, 3.632, 2.252], [-1.573, 2.724, 2.919], [0.0, 0.0, 2.919], [1.573, 2.724, 2.919], [-1.572, 2.726, 4.783], [0.0, 0.0, 4.783], [1.574, 2.725, 4.796], [-3.147, 3.623, 5.403], [-1.565, 0.914, 5.403], [-0.007, 3.636, 5.403], [-1.554, 0.92, 7.326], [-0.02, 3.644, 7.326], [-3.146, 3.611, 7.328], [1.572, 2.726, 7.978], [-4.719, 2.726, 8.074], [-1.573, 2.725, 8.074], [-1.574, 2.727, 9.924], [-0.002, 5.45, 9.924], [1.574, 2.727, 9.922], [-3.147, 3.564, 10.696], [-0.061, 3.667, 10.697], [-1.515, 0.944, 10.698], [1.567, 4.523, 12.189], [0.008, 1.823, 12.188], [3.127, 1.823, 12.188], [-1.578, 2.723, 13.279], [-0.005, 5.448, 13.28], [1.567, 2.723, 13.318], [-3.15, 3.626, 14.36], [3.143, 3.631, 14.36], [-0.008, 3.632, 14.36], [-0.008, 1.814, 16.562], [1.566, 4.539, 16.562], [-1.58, 4.538, 16.561], [-3.154, 3.629, 18.759], [3.137, 3.629, 18.759], [-0.009, 3.628, 18.759], [1.563, 2.722, 19.852], [-1.583, 2.722, 19.852], [4.708, 2.722, 19.851], [-0.009, 1.812, 20.945], [1.564, 4.537, 20.945], [-1.581, 4.537, 20.945], [-3.151, 3.631, 23.146], [3.138, 3.631, 23.146], [-0.007, 3.629, 23.146]]}, "structure_relaxed_in_r2scan": {"lattice_angstrom": [[4.718, 2.724, 0.0], [-4.718, 2.724, 0.0], [-0.011, -1.816, 38.736]], "species": ["Ti", "Ti", "Ti", "N", "N", "N", "Ti", "Ti", "Ti", "N", "N", "N", "Ti", "Ga", "N", "N", "N", "Ga", "Ga", "Al", "Al", "Al", "N", "N", "N", "Ga", "Ga", "Ga", "N", "N", "N", "Al", "Al", "Al", "N", "N", "N", "Ga", "Ga", "Ga", "N", "N", "N", "Al", "Al", "Al", "N", "N", "N", "Ga", "Ga", "Ga", "N", "N", "N", "Al", "Al", "Ti", "N", "N", "N", "Ti", "Ti", "Ti", "N", "N", "N", "Ti", "Ti", "Ti", "Al", "Al", "Al", "Ti", "Ti", "Ti", "N", "N", "N", "Ti", "Ti", "Ti", "Al", "Al", "Al"], "cartesian_positions_angstrom": [[0.005, 3.63, -13.381], [-1.567, 0.907, -13.383], [1.576, 0.907, -13.383], [0.005, 1.814, -12.319], [1.576, 4.537, -12.346], [3.152, 1.813, -12.346], [-1.676, 2.782, -11.146], [1.685, 2.782, -11.146], [4.723, 2.6, -11.145], [-1.591, 0.892, -9.933], [0.005, 3.657, -9.933], [1.6, 0.892, -9.933], [0.005, 1.813, -9.384], [-2.98, 3.538, -7.961], [-1.48, 2.672, -7.284], [1.488, 2.673, -7.285], [0.004, 0.101, -7.285], [0.004, 3.818, -7.963], [2.988, 3.538, -7.962], [-1.553, 2.714, -5.381], [0.002, 0.019, -5.381], [1.558, 2.713, -5.381], [-3.134, 3.625, -4.813], [-1.581, 0.902, -4.813], [0.002, 3.643, -4.813], [-3.145, 3.632, -2.846], [-1.573, 0.908, -2.846], [0.0, 3.632, -2.846], [-1.573, 2.724, -2.178], [0.0, 0.0, -2.178], [1.573, 2.724, -2.178], [-1.573, 2.724, -0.286], [0.0, 0.0, -0.286], [1.573, 2.724, -0.286], [-3.145, 3.632, 0.286], [-1.573, 0.908, 0.286], [0.0, 3.632, 0.286], [-3.145, 3.632, 2.252], [-1.573, 0.908, 2.252], [0.0, 3.632, 2.252], [-1.573, 2.724, 2.919], [0.0, 0.0, 2.919], [1.573, 2.724, 2.919], [-1.573, 2.723, 4.812], [0.0, -0.0, 4.812], [1.572, 2.724, 4.821], [-3.145, 3.626, 5.39], [-1.568, 0.91, 5.391], [-0.006, 3.635, 5.391], [-1.573, 0.91, 7.356], [-0.002, 3.634, 7.356], [-3.146, 3.632, 7.356], [1.572, 2.724, 7.99], [-4.719, 2.725, 8.038], [-1.574, 2.725, 8.038], [-1.574, 2.724, 9.925], [-0.002, 5.448, 9.925], [1.571, 2.726, 10.05], [-3.147, 3.499, 10.659], [-0.118, 3.699, 10.657], [-1.459, 0.975, 10.656], [1.569, 4.545, 12.167], [-0.005, 1.81, 12.173], [3.145, 1.809, 12.173], [-1.573, 2.721, 13.269], [-0.006, 5.446, 13.269], [1.57, 2.725, 13.263], [-3.149, 3.63, 14.302], [3.143, 3.63, 14.299], [-0.004, 3.63, 14.299], [-0.003, 1.812, 16.544], [1.568, 4.541, 16.541], [-1.578, 4.537, 16.544], [-3.151, 3.631, 18.738], [3.142, 3.634, 18.741], [-0.006, 3.635, 18.742], [1.567, 2.722, 19.836], [-1.578, 2.724, 19.838], [4.713, 2.724, 19.837], [-0.005, 1.814, 20.941], [1.567, 4.539, 20.942], [-1.578, 4.538, 20.94], [-3.147, 3.633, 23.14], [3.137, 3.634, 23.14], [-0.007, 3.627, 23.14]]}}], "notes_on_the_results": {"notes": ["at electron barriers under 0.21 eV the Fermi level is inside r²SCAN's own conduction band, whose electrons may hold the barrier up", "a negative interface energy may mean that the two crystals gain by reacting, or may come from where a free chemical potential was put in its range. The barrier is that of the arrangements found, and another search could give a different one", "the search could add or remove atoms at the chemical potentials given, as if from a reservoir, and the interface energy includes what that gained; had the two crystals been their only source, with pure elements left over or the alloy's proportions shifted, the same cells would give −0.66 J/m², or less if those elements reacted in turn"]}, "run_times": ["structure search with the learned potential PET-MAD, 3 runs (85 to 253 atoms): 334 to 1,040 s each on 16 vCPUs (AMD EPYC, Intel Xeon).", "r²SCAN relaxation in our DFT code (85 atoms): 138 s on 16 vCPUs (AMD EPYC).", "r²SCAN single point in our DFT code (85 atoms): 242 s on 16 vCPUs (AMD EPYC)."]}